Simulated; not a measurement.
{"molecule": "OsH4", "what": "How osmium tetrahydride ionises, takes up an electron and breaks into ions, in the gas", "formula": "H4Os", "about": "Each species is calculated as one molecule in vacuum, in its lowest form found. Molecules are chosen to fill series, and some have never been made.", "series": ["The ions of MH4, in the gas", "The ions of OsX4, in the gas", "The ions of OsHₙ, in the gas", "Ions by the loss of H from MH4, in the gas", "Ions by the loss of X from OsX4, in the gas", "Ions by the loss of H from OsHₙ, in the gas"], "method": {"program": "PySCF 2.15.1, with density fitting. Our own code converges most of its orbitals, by direct minimisation, moves the atoms, and does some of its sums in a faster order.", "structures": "Relaxed in ωB97X-D3(BJ) and def2-TZVP (def2-SVP on C and H past 12 atoms), with core potentials beyond Kr, and with diffuse s and p functions for an anion. Differences of its forces gave the harmonic vibrations. Hirshfeld's charges and spins rest on spherical, spin-restricted Hartree–Fock atoms in their ground configurations, with fractional fillings.", "search": "A neutral's shapes, conformers and spins were searched with the learned potential OrbMol-v2, and then with DFT. Each ion was relaxed in its likely spins, first in def2-SVP, from the neutral's structure, from forms that the potential proposed and, with up to 8 atoms, from stretched and bent ones. It's the lowest form that any start reached, even if its bonds changed. Other isomers weren't searched for, and may lie lower.", "energies": "Differences of single points on those structures, with all electrons and scalar relativity (X2C), in x2c-TZVPPall with diffuse s, p and d functions (on H, x2c-TZVPall with a diffuse s). Each electronic state is the lowest found in ωB97X-D3(BJ), and the other methods start from it. Open shells are unrestricted, and so is a singlet where that was found to lower it. The main method is ωB97M-V, whose VV10 term is added after convergence, and B2GP-PLYP is a double hybrid. Each species has the spin that is lowest in ωB97M-V, unless all three other functionals put another lower. PBE0, and r²SCAN more so, tend to spread a hole or an extra electron too widely, which makes such ions too stable. An anion counts only if it holds its electron, in ωB97M-V and at its own structure, since the energy of one that doesn't depends on the basis.", "CCSD(T)": "On BHandHLYP's determinant of the same state, in x2c-QZVPPall with diffuse s to f functions (on H, x2c-TZVPPall with diffuse s and p). The empty orbitals are cut to the natural ones with fillings over about 10⁻⁴, and MP2 adds the rest. The valence is correlated, with the outer core of groups 1 to 12 and the filled d shell of groups 13 and 14. It isn't extrapolated to a complete basis.", "shared_terms": "Every method's value includes the same spin–orbit shift, from two-component X2C with Boettger's screening, in a split-valence basis, with 30% exact and 70% non-collinear Slater exchange, whose spin part is scaled where a transition metal's spin would otherwise change. In tests that scaling itself lowered a state by up to 0.14 eV (2% of an ionisation energy), and which states had it isn't recorded. The shift can also miss much of a degenerate level's lowering, which matters most in small radicals of heavy metals. Adiabatic values and thresholds are for 0 K, with the same unscaled zero-point energies. Vertical ones have none. An affinity is positive where the anion lies below the neutral."}, "checks_against_measurements": ["On 24 measured vertical ionisation energies of transition metals' compounds (d⁰ and d¹⁰ halides and oxides, metallocenes and two carbonyls), ωB97M-V is off by a mean of 0.22 eV (2.3%), which passes the limit of 5% that was set beforehand, as do its trends. It had no case like this one, so this counts as unchecked.", "On 23 measured adiabatic ionisation energies of transition metals' compounds (small oxides, carbonyls, Cp compounds and three monofluorides), ωB97M-V is off by a mean of 0.22 eV (2.9%), which passes the limit of 5% that was set beforehand, as do its trends. It had no case like this one, so this counts as unchecked.", "On 36 measured adiabatic electron affinities of transition metals' compounds (mostly oxides and carbonyls, with only two halides), ωB97M-V is off by a mean of 0.20 eV (9.8%), which passes the limit of 12% that was set beforehand, as do its trends. It had no case like this one, so this counts as unchecked.", "On 14 measured vertical detachment energies (two thirds of them of metal halides' closed-shell anions), ωB97M-V is off by a mean of 0.13 eV (2.7%), but that is too few to judge. It gave no value for 1 more. Its mean signed error is -2.0%, and its largest is 0.22 eV. Its differences between related molecules are 17% off, and 5 of the 5 that are clearly not zero have the right sign. The other methods' mean errors are PBE0-D3(BJ) 11.1% on 14, r²SCAN-D4 15.0% on 14, B2GP-PLYP-D3(BJ) 5.4% on 14, CCSD(T) 1.2% on 14.", "On 16 measured thresholds of dissociative ionisation (of halomethanes, three hydrides and three carbonyls), ωB97M-V is off by a mean of 0.25 eV (2.1%), which passes the limit of 3% that was set beforehand, as do its trends. It had no case like this one, so this counts as unchecked.", "Vertical affinities and the other thresholds have no check of their own."], "check_of_the_search": "120 of these molecules, of up to 25 atoms, were drawn at random and calculated again from other starts, with twice the search. Of 63 main-group ones, 59 kept their ionisation energies and adiabatic affinity within 0.05 eV (about 0.5% of an ionisation energy), and in 1 a value changed by over 0.2 eV or only one search found the ion. Of 57 with a transition metal, 54 kept their ionisation energies and adiabatic affinity within 0.05 eV (about 0.5% of an ionisation energy), and in none a value changed by over 0.2 eV or only one search found the ion.", "check_in_a_second_code": "Psi4 1.11 repeated ωB97M-V's single points for 56 small molecules drawn at random, from its own first guess and with no search for the electronic state. Of 99 adiabatic ionisation energies and affinities, 88 agree within 0.02 eV (about 0.2% of an ionisation energy, or 1% of an affinity), and 9 differ by over 0.1 eV. In 8 of those Psi4's total energies are the higher, as they would be if it stopped in a higher state. The median difference is 0.3 meV. ", "doubts": ["Some of these results are doubtful; see the notes after them."], "ionisation": {"vertical_ionisation_energy": {"eV": {"ωB97M-V": 9.17, "PBE0-D3(BJ)": 9.12, "r²SCAN-D4": 9.11, "B2GP-PLYP-D3(BJ)": 9.19, "CCSD(T)": 9.2}, "agreement": "They agree on its sign, and span 0.09 eV (1% of ωB97M-V's).", "of_which_eV": {"spin–orbit": 0.07}}, "adiabatic_ionisation_energy": {"eV": {"ωB97M-V": 8.47, "PBE0-D3(BJ)": 8.45, "r²SCAN-D4": 8.56, "B2GP-PLYP-D3(BJ)": 8.43, "CCSD(T)": 8.45}, "agreement": "They agree on its sign, and span 0.13 eV (2% of ωB97M-V's).", "of_which_eV": {"zero-point": -0.07, "spin–orbit": 0.11}}, "the_ion's_relaxation_from_the_neutral's_structure_in_ωB97M-V_eV": -0.68, "the_orbital_that_is_emptied_in_ωB97M-V": {"percent_on": {"Os 5d": 100}, "rms_radius_Å": 1.1, "without_that_electron_it_is_a": "doublet"}}, "attachment": {"vertical_electron_affinity": {"eV": {"ωB97M-V": 0.55, "PBE0-D3(BJ)": 0.59, "r²SCAN-D4": 0.61, "B2GP-PLYP-D3(BJ)": 0.57, "CCSD(T)": 0.58}, "agreement": "They agree on its sign, and span 0.06 eV (11% of ωB97M-V's).", "of_which_eV": {"spin–orbit": 0.14}}, "adiabatic_electron_affinity": {"eV": {"ωB97M-V": 1.16, "PBE0-D3(BJ)": 1.09, "r²SCAN-D4": 1.07, "B2GP-PLYP-D3(BJ)": 1.09, "CCSD(T)": 1.13}, "agreement": "They agree on its sign, and span 0.09 eV (8% of ωB97M-V's).", "of_which_eV": {"zero-point": 0.19, "spin–orbit": 0.04}}, "anion's_vertical_detachment_energy": {"eV": {"ωB97M-V": 1.62, "PBE0-D3(BJ)": 1.62, "r²SCAN-D4": 1.62, "B2GP-PLYP-D3(BJ)": 1.6, "CCSD(T)": 1.6}, "agreement": "They agree on its sign, and span 0.02 eV (1% of ωB97M-V's).", "of_which_eV": {"spin–orbit": -0.1}}, "the_ion's_relaxation_from_the_neutral's_structure_in_ωB97M-V_eV": -0.52, "the_extra_electron's_orbital_in_the_relaxed_anion_in_ωB97M-V": {"percent_on": {"Os 5d": 68, "H 1s": 25, "beyond the free atoms' filled and partly filled shells": 7}, "rms_radius_Å": 1.6, "without_that_electron_it_is_a": "singlet"}}, "breaking": {"a_threshold_is": "The least energy that an electron has to bring, for two parts at rest in their lowest forms. An ion can appear later than that, since no barrier or rate of breaking is calculated, and attachment happens only at the molecule's resonances, which aren't calculated either. A negative threshold means that the step gives out energy. To break a bond into neutrals or an ion pair, an electron usually has to excite the molecule first, which can take several eV more than the energy given. Only the breaks that are listed were calculated, and another, such as one within a ligand or the loss of H2 or HX, may need less.", "breaks": [{"parts": [{"species": "OsH3", "name": "osmium trihydride", "spins": {"OsH3": "doublet", "OsH3⁺": "triplet", "OsH3⁻": "triplet"}, "in_ωB97M-V_eV": {"adiabatic ionisation energy": 8.44, "adiabatic electron affinity": 1.19}}, {"species": "H", "name": "hydrogen atom", "spins": {"H": "doublet", "H⁺": "singlet", "H⁻": "singlet"}, "in_ωB97M-V_eV": {"adiabatic ionisation energy": 13.45, "adiabatic electron affinity": 0.76}}], "thresholds": [{"bond dissociation energy at 0 K": "OsH4 → OsH3 + H", "eV": {"ωB97M-V": 2.93, "PBE0-D3(BJ)": 2.89, "r²SCAN-D4": 3.01, "B2GP-PLYP-D3(BJ)": 2.91, "CCSD(T)": 2.98}, "agreement": "They agree on its sign, and span 0.12 eV (4% of ωB97M-V's).", "of_which_eV": {"zero-point": -0.27, "spin–orbit": -0.11}}, {"dissociative ionisation": "e⁻ + OsH4 → OsH3⁺ + H + 2 e⁻", "eV": {"ωB97M-V": 11.37, "PBE0-D3(BJ)": 11.3, "r²SCAN-D4": 11.55, "B2GP-PLYP-D3(BJ)": 11.34, "CCSD(T)": 11.39}, "agreement": "They agree on its sign, and span 0.25 eV (2% of ωB97M-V's).", "of_which_eV": {"zero-point": -0.32, "spin–orbit": 0.03}, "dissociation_energy_of_OsH4⁺_into_these_in_ωB97M-V_eV": 2.9}, {"dissociative ionisation": "e⁻ + OsH4 → OsH3 + H⁺ + 2 e⁻", "eV": {"ωB97M-V": 16.38, "PBE0-D3(BJ)": 16.52, "r²SCAN-D4": 16.62, "B2GP-PLYP-D3(BJ)": 16.49, "CCSD(T)": 16.58}, "agreement": "They agree on its sign, and span 0.24 eV (1% of ωB97M-V's).", "of_which_eV": {"zero-point": -0.27, "spin–orbit": -0.11}, "dissociation_energy_of_OsH4⁺_into_these_in_ωB97M-V_eV": 7.92}, {"dissociative attachment": "e⁻ + OsH4 → OsH3⁻ + H", "eV": {"ωB97M-V": 1.74, "PBE0-D3(BJ)": 1.82, "r²SCAN-D4": 1.97, "B2GP-PLYP-D3(BJ)": 1.79, "CCSD(T)": 1.8}, "agreement": "They agree on its sign, and span 0.23 eV (13% of ωB97M-V's).", "of_which_eV": {"zero-point": -0.42, "spin–orbit": -0.17}, "dissociation_energy_of_OsH4⁻_into_these_in_ωB97M-V_eV": 2.9}, {"dissociative attachment": "e⁻ + OsH4 → OsH3 + H⁻", "eV": {"ωB97M-V": 2.17, "PBE0-D3(BJ)": 2.3, "r²SCAN-D4": 2.33, "B2GP-PLYP-D3(BJ)": 2.4, "CCSD(T)": 2.26}, "agreement": "They agree on its sign, and span 0.23 eV (11% of ωB97M-V's).", "of_which_eV": {"zero-point": -0.27, "spin–orbit": -0.11}, "dissociation_energy_of_OsH4⁻_into_these_in_ωB97M-V_eV": 3.33}, {"ion pair": "e⁻ + OsH4 → OsH3⁺ + H⁻ + e⁻", "eV": {"ωB97M-V": 10.61, "PBE0-D3(BJ)": 10.72, "r²SCAN-D4": 10.87, "B2GP-PLYP-D3(BJ)": 10.83, "CCSD(T)": 10.67}, "agreement": "They agree on its sign, and span 0.26 eV (2% of ωB97M-V's).", "of_which_eV": {"zero-point": -0.32, "spin–orbit": 0.03}}]}], "notes": ["In ωB97M-V the lowest dissociative ionisation here is e⁻ + OsH4 → OsH3⁺ + H + 2 e⁻, at 11.37 eV. It's the lowest in the other methods too.", "In ωB97M-V the lowest dissociative attachment here is e⁻ + OsH4 → OsH3⁻ + H, at 1.74 eV. It's the lowest in the other methods too."]}, "structures": [{"species": "OsH4", "spin": "singlet", "spins_relaxed": ["singlet", "triplet", "quintet"], "starts_relaxed": {"by the learned potential": 30, "by DFT": 18}, "in_ωB97X-D3(BJ)": {"parts": [{"part": "Os", "count": 1, "Hirshfeld_charge_e": 0.21}, {"part": "H", "count": 4, "distances_Å": {"Os–H": 1.587}, "Hirshfeld_charge_e": -0.05}], "angles_degrees": {"H–Os–H": [109, 110]}, "zero_point_energy_eV": 0.828, "harmonic_wavenumbers_cm⁻¹": "802 803 803 888 888 2285 2285 2286 2325", "atoms_Å": "Os 0.000 0.000 0.000; H -0.130 1.250 -0.970; H -0.824 0.275 1.329; H 1.528 -0.232 0.364; H -0.575 -1.292 -0.721"}}, {"species": "OsH4⁺", "spin": "doublet", "⟨S²⟩_in_ωB97M-V": 0.75, "spins_relaxed": ["doublet", "quartet"], "electronic_energies_of_other_low_spins_over_this_one_eV": {"quartet": {"ωB97M-V": 0.22, "PBE0-D3(BJ)": 0.24, "r²SCAN-D4": 0.38, "B2GP-PLYP-D3(BJ)": 0.26}}, "starts_relaxed": {"by the learned potential": 24, "by DFT": 16}, "in_ωB97X-D3(BJ)": {"parts": [{"part": "Os", "count": 1, "Hirshfeld_charge_e": 0.72, "Hirshfeld_spin": 0.98}, {"part": "H", "count": 4, "distances_Å": {"Os–H": 1.561}, "Hirshfeld_charge_e": 0.07, "Hirshfeld_spin": 0.0}], "angles_degrees": {"H–Os–H": [59, 60, 69, 71, 99]}, "zero_point_energy_eV": 0.76, "harmonic_wavenumbers_cm⁻¹": "262 330 403 655 964 2397 2415 2418 2421", "atoms_Å": "Os 0.000 0.000 0.000; H 1.167 0.689 0.775; H -0.024 1.537 0.277; H 1.324 -0.068 -0.824; H 0.131 0.768 -1.354"}}, {"species": "OsH4⁻", "spin": "doublet", "⟨S²⟩_in_ωB97M-V": 0.76, "spins_relaxed": ["doublet", "quartet", "sextet"], "starts_relaxed": {"by the learned potential": 44, "by DFT": 18}, "in_ωB97X-D3(BJ)": {"parts": [{"part": "Os", "count": 1, "Hirshfeld_charge_e": -0.33, "Hirshfeld_spin": 0.9}, {"part": "H", "count": 1, "distances_Å": {"Os–H": 1.696}, "Hirshfeld_charge_e": -0.2, "Hirshfeld_spin": 0.04}, {"part": "H", "count": 1, "distances_Å": {"Os–H": 1.614}, "Hirshfeld_charge_e": -0.14, "Hirshfeld_spin": 0.01}, {"part": "H", "count": 2, "distances_Å": {"Os–H": 1.651}, "Hirshfeld_charge_e": -0.17, "Hirshfeld_spin": 0.03}], "angles_degrees": {"H–Os–H": [83, 85, 115, 116, 130, 132]}, "zero_point_energy_eV": 0.637, "harmonic_wavenumbers_cm⁻¹": "96 264 601 685 793 1773 1917 2031 2118", "atoms_Å": "Os 0.000 0.000 0.000; H -0.405 1.488 -0.708; H -0.896 0.519 1.238; H 1.460 -0.662 0.396; H -0.321 -1.534 -0.501"}}], "notes_on_the_results": {"doubts": ["The methods disagree on the spin of OsH3⁻: the singlet is lower in r²SCAN-D4 and B2GP-PLYP-D3(BJ), by up to 0.03 eV. The relaxed OsH3⁻ is taken as the triplet in every method.", "The methods disagree on the spin of OsH3⁻: in CCSD(T) the singlet, at the neutral's structure, is 0.06 eV below the relaxed triplet that is given, in electronic energy."]}, "run_times": ["search over shapes, conformers and spins, with the learned potential OrbMol-v2, 2 runs (4 to 5 atoms): 21 to 22 s each on 4 vCPUs (AMD EPYC).", "ωB97X-D3(BJ) relaxations of a neutral species, with its vibrations, and its single points in four functionals and with spin–orbit coupling, and its ions at that structure, its Hartree–Fock orbitals and its dipole in small fields, in PySCF, 3 runs (1 to 5 atoms): 6 to 276 s each on 4 vCPUs (AMD EPYC).", "CCSD(T) in a quadruple-zeta basis, in PySCF, 9 runs (1 to 5 atoms): 4 to 166 s each on 4 vCPUs (AMD EPYC).", "search over the ions' shapes, conformers and spins, with the learned potential OrbMol-v2, 2 runs (4 to 5 atoms): 24 to 28 s each on 4 vCPUs (AMD EPYC).", "ωB97X-D3(BJ) relaxations of a cation, with its vibrations, and its single points in four functionals and with spin–orbit coupling, in PySCF, 3 runs (1 to 5 atoms): 4 to 350 s each on 4 vCPUs (AMD EPYC).", "ωB97X-D3(BJ) relaxations of an anion, with its vibrations, and its single points in four functionals and with spin–orbit coupling, in PySCF, 3 runs (1 to 5 atoms): 4 to 396 s each on 4 vCPUs (AMD EPYC).", "a repeat of a neutral's Hartree–Fock orbitals, in PySCF (5 atoms): 8 s on 16 vCPUs (AMD EPYC)."]}